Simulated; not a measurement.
{"formula": "Yb2Te5O13", "space_group": "P-1", "property": "one free layer's structure and bands, and the energy to peel it off the crystal", "method": {"name": "r²SCAN+rVV10, with HSE06 for the gap that is marked so", "program": "dft", "known_error": "Layers with moments or a Hubbard U are all but untested against measurement, and in our tests of r²SCAN+rVV10 on others its exfoliation energies lay within the wide scatter of measurements for three crystals and 35% under the one measurement for a fourth, the gaps of 11 monolayers were on average a fifth narrower than tunnelling spectra give on a substrate (which itself narrows them), and the ionisation energies of three dichalcogenides were within 0.15 eV of the usual values on a substrate, so that with the narrow gaps their affinities came out 0.4 to 0.6 eV too large, while wide-gap BN's ionisation energy was 1.5 eV too small. Those tests were all without HSE06."}, "notes": ["Here k is in the reciprocal vectors of the layer's cell.", "The f electrons may fill other orbitals in each run in HSE06 or with spin–orbit coupling, which isn't checked, so those gaps are less sure.", "The layer's other figures leave out spin–orbit coupling.", "The free layer keeps the order of spins that it has within the crystal, and no other was tried.", "The shortest contact between the crystal's layers is Te–O.", "The layer was relaxed with about 14 Å of vacuum between its images, keeping its symmetry, and wasn't tested for distortions or unstable vibrations. Its cell is converged to about 0.3% by its stress, with any steps made between relaxations in fixed cells.", "The space group and the ground state are the bulk crystal's, as are the sizes of the errors in the later notes, though their warnings about the method hold for the layer too.", "The remaining notes are on the crystal's structure and ground state.", "r²SCAN binds trivalent Yb too weakly, by about 0.6 eV for each Yb atom beyond its usual error, and divalent YbCl₂ by 0.4, in our tests against measurement. It also puts Yb's filled 4f levels too high, which narrows the gap of a compound of divalent Yb or closes it.", "Beside the open 4f shell of trivalent Ce, Eu or Yb, the gap in r²SCAN+rVV10 usually opens at the 4f levels, and was 4 to 8 times too narrow in our tests on five oxides.", "r²SCAN+rVV10 can choose the wrong magnetic order, or give one to a crystal that really has none."], "caution": "Some of these results are doubtful; see the notes after them.", "values": {"exfoliation_energy_meV_per_Å2": 48.9, "exfoliation_energy_meV_per_atom": 69, "layer_band_gap_eV": 0.67, "layer_gap_is_direct": null, "layer_least_direct_gap_eV": 0.67, "layer_least_direct_gap_at": "Γ", "layer_band_gap_hse06_eV": 4.03, "layer_band_gap_with_spin_orbit_eV": 0.48, "layer_ionisation_energy_eV": 5.68, "layer_electron_affinity_eV": 5.02, "layer_magnetic_order": "antiferromagnetic", "layer_thickness_between_outermost_nuclei_Å": 10.69, "layer_strain_when_freed_percent": {"least": 0.0, "greatest": 0.4}, "layer_spacing_in_the_crystal_Å": 10.4, "shortest_contact_between_layers_Å": 2.68}, "structure": {"free_layer": {"layer_group_in_its_standard_setting": "p-1", "cell": {"a": 6.879, "b": 8.58, "gamma": 105.14}, "columns": ["element", "x", "y", "height_Å", "moment_within_its_sphere_μB"], "atoms": [["Yb", 0.0242, 0.7588, -2.54, -0.93], ["Yb", 0.5638, 0.9644, -1.905, 0.94], ["Yb", 0.4362, 0.0356, 1.905, -0.94], ["Yb", 0.9758, 0.2412, 2.54, 0.93], ["Te", 0.7623, 0.8726, -5.346, 0.0], ["Te", 0.8759, 0.2963, -3.741, 0.0], ["Te", 0.4636, 0.5847, -3.11, 0.0], ["Te", 0.1368, 0.1457, -1.08, 0.0], ["Te", 0.7124, 0.3796, -0.288, 0.0], ["Te", 0.2876, 0.6204, 0.288, 0.0], ["Te", 0.8632, 0.8543, 1.08, 0.0], ["Te", 0.5364, 0.4153, 3.11, 0.0], ["Te", 0.1241, 0.7037, 3.741, 0.0], ["Te", 0.2377, 0.1274, 5.346, 0.0], ["O", 0.5786, 0.672, -5.01, 0.0], ["O", 0.9921, 0.8437, -4.566, -0.01], ["O", 0.6891, 0.0013, -4.033, 0.01], ["O", 0.9624, 0.5083, -3.176, -0.01], ["O", 0.3394, 0.753, -2.982, 0.0], ["O", 0.0852, 0.223, -2.913, 0.0], ["O", 0.6813, 0.2318, -2.411, 0.0], ["O", 0.694, 0.7177, -2.311, -0.01], ["O", 0.2506, 0.9966, -1.927, 0.0], ["O", 0.3587, 0.5084, -1.252, 0.0], ["O", 0.8809, 0.9899, -1.058, 0.0], ["O", 0.0627, 0.6782, -0.423, -0.01], ["O", 0.5309, 0.174, -0.003, 0.0], ["O", 0.4691, 0.826, 0.003, 0.0], ["O", 0.9373, 0.3218, 0.423, 0.01], ["O", 0.1191, 0.0101, 1.058, 0.0], ["O", 0.6413, 0.4915, 1.252, 0.0], ["O", 0.7494, 0.0034, 1.927, 0.0], ["O", 0.306, 0.2823, 2.311, 0.01], ["O", 0.3187, 0.7682, 2.411, 0.0], ["O", 0.9148, 0.777, 2.913, 0.0], ["O", 0.6606, 0.247, 2.982, 0.0], ["O", 0.0376, 0.4917, 3.176, 0.01], ["O", 0.3109, 0.9987, 4.033, -0.01], ["O", 0.0079, 0.1563, 4.566, 0.01], ["O", 0.4214, 0.328, 5.01, 0.0]], "relaxed_in": "r²SCAN+rVV10"}, "bulk_crystal": {"cell": {"a": 6.854, "b": 8.581, "c": 10.42, "alpha": 88.43, "beta": 86.63, "gamma": 74.73}, "sites": [["Yb", "2i", 0.0005, 0.2603, 0.2614], ["Yb", "2i", 0.4486, 0.4709, 0.3195], ["Te", "2i", 0.1271, 0.3494, 0.6047], ["Te", "2i", 0.1573, 0.804, 0.1348], ["Te", "2i", 0.2728, 0.396, 0.9811], ["Te", "2i", 0.2912, 0.8804, 0.4706], ["Te", "2i", 0.4362, 0.905, 0.8027], ["O", "2i", 0.0426, 0.3515, 0.0648], ["O", "2i", 0.0578, 0.8215, 0.5362], ["O", "2i", 0.0626, 0.2696, 0.7802], ["O", "2i", 0.0624, 0.0162, 0.1915], ["O", "2i", 0.1272, 0.4924, 0.3981], ["O", "2i", 0.2337, 0.4995, 0.6845], ["O", "2i", 0.3137, 0.7351, 0.7905], ["O", "2i", 0.3275, 0.2241, 0.2782], ["O", "2i", 0.3367, 0.7391, 0.2678], ["O", "2i", 0.3369, 0.5132, 0.1154], ["O", "2i", 0.3448, 0.9847, 0.6228], ["O", "2i", 0.4588, 0.1921, 0.0171], ["O", "2i", 0.4676, 0.6724, 0.4981]], "relaxed_in": "r²SCAN+rVV10", "starting_structure": "a measured one from the Crystallography Open Database"}}, "ground_state": {"method": "r²SCAN+rVV10", "program": "dft", "energy_above_hull_meV_per_atom": 1, "magnetic_order": "antiferromagnetic", "kind_of_order_is_decided_in_this_method": false}, "notes_on_the_results": {"notes": ["The layer's gap comes out indirect, with its valence top at Γ and its conduction bottom at k = (0.5, −0.5), but by under 0.1 eV, too little for the method to settle.", "In HSE06, by the DFT code, at the same positions and without spin–orbit coupling, the layer's gap is 4.03 eV. The crystal's gap in HSE06 isn't known, since those runs gave no result.", "In the DFT code's r²SCAN+rVV10, the layer's gap is 0.48 eV with spin–orbit coupling and 0.67 eV without. The gaps alone don't show whether it has inverted the bands. The edges weren't searched for, so the gap with it may be narrower. The run with the coupling was started with the spins along the layer's normal.", "The remaining notes are on the crystal's structure and ground state.", "The magnetic order is undecided, since the lowest states are too close to rank with confidence.", "The ground state's band edges weren't searched for again with spin–orbit coupling, so its gap with that may be too wide."]}, "run_times": {"this_property": ["r²SCAN+rVV10 single point, 11 runs (40 atoms, spin-polarised): from 69 s (20 k-points, cell with vacuum) to 2.9 min (80 k-points) on 16 vCPUs (AMD EPYC), summing to 25 min.", "r²SCAN+rVV10 relaxation in a fixed cell, 5 runs (40 atoms, 20 k-points, spin-polarised, cell with vacuum): from 2.3 min to 3.5 min (both of those: 10 steps) on 16 vCPUs (AMD EPYC), summing to 14 min.", "r²SCAN+rVV10 single point with band energies, 5 runs (40 atoms, spin-polarised, cell with vacuum): from 1.8 min (12 k-points, bands at 13 k-points) to 4.8 min (20 k-points, bands at 93 k-points) on 16 vCPUs (AMD EPYC), summing to 17 min.", "HSE06 single point with band energies, with its SCF unconverged, 3 runs (40 atoms, spin-polarised): from 3.0 min to 4.9 min (both of those: 12 k-points, bands at 3 k-points) on 32 vCPUs (AMD EPYC), summing to 12 min.", "HSE06 single point with band energies (40 atoms, 6 k-points, bands at 1 k-point, spin-polarised, cell with vacuum): 66 min on 32 vCPUs (AMD EPYC).", "r²SCAN+rVV10+SOC single point with band energies (40 atoms, 12 k-points, bands at 13 k-points, cell with vacuum): 5.2 min on 16 vCPUs (AMD EPYC).", "Together these used 58 vCPU-hours."]}}